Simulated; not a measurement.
{"formula": "Ta2As", "space_group": "Pnnm", "property": "relaxed structure and formation energy", "method": {"name": "r²SCAN", "program": "dft", "known_error": "On compounds other than oxides and halides in our tests, it missed measured formation enthalpies by 0.06 eV per atom and volumes by 1.6% on average. Its competing phases and elements may have used any of our builds. Put on one zero, their energies agreed within 0.13 meV per atom in nine of ten, but about one magnetic run in fifty ended in another state."}, "notes": ["A learned potential took the relaxation's first steps, and DFT finished it. No distortion of lower symmetry was looked for, except any that an order of spins or orbitals brings, so the crystal may be unstable against one.", "The values with spin–orbit coupling rest on a further run, with no atom moved. All the others leave it out.", "The hull is built from a list of measured and predicted phases of these elements, in the same method. Most of those were relaxed by a learned potential and then loosely by DFT, which in a few left the potential's cell as it was.", "In our tests the cohesive energies of 22 transition metals missed by 0.4 eV per atom on average, and a compound carries its elements' errors in proportion.", "The states at the Fermi level are averaged over about 0.1 eV.", "A label such as Ta1 counts that element's sites, in the structure's order.", "The formation energy is relative to bcc Ta and black As (not its usual form).", "Our list of phases has no other structure of this formula, so none was compared."], "values": {"formation_energy_eV_per_atom": -0.475, "energy_above_hull_meV_per_atom": 11, "cohesive_energy_eV_per_atom": 6.74, "band_gap_eV": 0.0, "states_at_fermi_level_per_eV_per_atom": 0.41, "unenhanced_sommerfeld_coefficient_mJ_per_K2_per_mol_of_atoms": 0.97, "density_g_per_cm3": 14.24, "volume_Å3_per_atom": 16.98, "magnetic_order": "none", "formation_energy_with_spin_orbit_eV_per_atom": -0.482, "band_gap_with_spin_orbit_eV": 0.0, "states_at_fermi_level_with_spin_orbit_per_eV_per_atom": 0.39, "dimensions_of_bonding": 3, "is_polar": false, "nearest_neighbours_Å": {"Ta–As": 2.58}, "neighbours": {"Ta1": "3 As (1 at 2.64, 1 at 2.71 and 1 at 2.82 Å) and 11 Ta at 2.95 to 3.48 Å", "Ta2": "3 As (2 at 2.58 and 1 at 2.68 Å) and 11 Ta at 2.85 to 3.56 Å", "Ta3": "5 As (1 at 2.58, 2 at 2.60 and 2 at 2.61 Å) and 10 Ta at 2.97 to 3.48 Å", "Ta4": "4 As (2 at 2.63 and 2 at 2.67 Å) and 12 Ta (4 at 2.95 and 8 at 3.40 to 3.56 Å)", "Ta5": "4 As (1 at 2.61, 2 at 2.65 and 1 at 2.77 Å) and 11 Ta (4 at 2.85 to 2.96 and 7 at 3.45 to 3.48 Å)", "Ta6": "5 As (2 at 2.64, 2 at 2.66 and 1 at 3.09 Å) and 11 Ta at 2.99 to 3.54 Å", "As1": "8 Ta at 2.61 to 2.82 Å", "As2": "7 Ta at 2.58 to 2.66 Å", "As3": "9 Ta at 2.58 to 3.09 Å"}, "lowest_mixture_of_other_formulas": [{"formula": "Ta3As", "space_group": "P4_2/n", "share_of_atoms": 0.571, "formation_energy_eV_per_atom": -0.402, "structure_is_from": "the Materials Project"}, {"formula": "Ta5As4", "space_group": "I4/m", "share_of_atoms": 0.429, "formation_energy_eV_per_atom": -0.597, "structure_is_from": "the Materials Project"}], "energy_above_that_mixture_meV_per_atom": 11}, "structure": {"cell": {"a": 11.883, "b": 14.802, "c": 3.476}, "sites": [["Ta", "4g", 0.0274, 0.1099, 0], ["Ta", "4g", 0.0873, 0.5792, 0], ["Ta", "4g", 0.307, 0.7034, 0], ["Ta", "4g", 0.3585, 0.4776, 0], ["Ta", "4g", 0.386, 0.9279, 0], ["Ta", "4g", 0.4173, 0.2432, 0], ["As", "4g", 0.0768, 0.2962, 0], ["As", "4g", 0.1891, 0.8494, 0], ["As", "4g", 0.2524, 0.0816, 0]], "relaxed_in": "r²SCAN", "before_relaxation": {"source": "a calculated one from the Materials Project", "space_group": "Pnnm", "cell": {"a": 11.9, "b": 14.814, "c": 3.478}, "sites": [["Ta", "4g", 0.027, 0.1098, 0], ["Ta", "4g", 0.0874, 0.579, 0], ["Ta", "4g", 0.3075, 0.7029, 0], ["Ta", "4g", 0.3592, 0.477, 0], ["Ta", "4g", 0.386, 0.9278, 0], ["Ta", "4g", 0.4175, 0.2434, 0], ["As", "4g", 0.0768, 0.2961, 0], ["As", "4g", 0.1894, 0.8491, 0], ["As", "4g", 0.2521, 0.0813, 0]]}}, "notes_on_the_results": {"notes": ["Through its 3 to 5 As, each Ta shares a face with 0 to 1 Ta, edges with 3 to 11 Ta, and corners with 12 to 19 Ta (Ta–As–Ta 64 to 143°).", "The relaxed crystal is itself among the listed phases, one from the Materials Project, and the Materials Project or the COD lists a sample in its space group.", "No lower state came from starting with parallel spins."]}, "run_times": {"relaxation_and_ground_state": ["The learned potential PET-MAD, first guess at the structure, which DFT may not use (36 atoms): 14 s on 4 vCPUs (AMD EPYC).", "r²SCAN single point, 5 runs (36 atoms): from 14 s (60 k-points, light settings) to 40 s (168 k-points) on 16 vCPUs (AMD EPYC), summing to 2.1 min.", "r²SCAN relaxation (36 atoms, 72 k-points, 6 steps): 39 s on 16 vCPUs (AMD EPYC).", "r²SCAN single point with band energies (36 atoms, 84 k-points, bands at 94 k-points): 66 s on 16 vCPUs (AMD EPYC).", "r²SCAN single point with density of states (36 atoms, 42 k-points, 336-point k-mesh for the density of states): 45 s on 16 vCPUs (AMD EPYC).", "r²SCAN+SOC single point with density of states (36 atoms, 42 k-points, 336-point k-mesh for the density of states): 3.0 min on 16 vCPUs (AMD EPYC).", "Together these used 2.0 vCPU-hours."]}}